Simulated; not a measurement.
{"title": "Diffusion of H through Ta₂N, as an interstitial", "series": ["H in conducting nitrides, between the sites", "Light impurities in Ta₂N, between the sites"], "method": "Plane-wave PAW DFT in VASP 6.6.1, in a neutral periodic cell of the ideal crystal, of fixed size, with no spin–orbit coupling. The supercells have no spin, though PBEsol tested the guest's main structures for a moment. The learned potentials PET-OMat-S 1.0 and PET-MAD-S 1.6 proposed structures and shaped the optimiser's steps, and give none of the values. r²SCAN relaxed them with quicker settings: a coarse 2×2×2 k-mesh, a smearing of 0.2 eV, a cutoff of 400 eV, and softer PAW datasets, some with fewer semicore shells. Those also gave the guest's force constants, by central differences with the host held still. Its final energies are single points at 500 eV, with the recommended or harder datasets, on a 5×5×5 mesh in the coarse mesh's density (Harris's energy), extrapolated from a smearing of 0.1 eV to none. For those each structure was given any symmetry that it had within 0.1 Å, and stretched to those datasets' lattice, which was relaxed at 800 eV. r²SCAN+rVV10, PBEsol and RPBE gave single points at those structures on the coarse mesh, stretched to each one's own lattice (for r²SCAN+rVV10 only to first order, by the pressure), and take r²SCAN's correction for the mesh and its force constants. Each relaxed its own gases and elements.", "search": "Between them the potentials found 20 forms and tried 74 paths. r²SCAN's runs on those that could matter numbered 8 for single points, 2 for relaxations and 2 for searches for saddles. Each new saddle that converged was followed down to its ends. Twenty random cases were searched again, harder and from another seed but with the same potentials. They gave no path that was over 0.02 eV (1%) lower. The guest may push out a host atom that stays near, but the crystal has no other defect. In a real film, grain boundaries are often much faster than the lattice.", "definitions": "A migration barrier is the highest saddle of the lowest path found on which the guest can travel without end in those directions, over its lowest form. Directions are on the conventional cell's three axes. The diffusivity is a lone interstitial's, from harmonic transition-state theory for each hop found, summed over the crystal's network of them. It counts only the guest's own vibrations, and leaves out the host's, tunnelling, recrossing, expansion, melting and changes of phase. The theory fails where a barrier is under a few kT, and an error of 0.1 eV is 0.75 decades at 400 °C. The activation energy and D₀ are those of the tangent to ln D against 1/kT. The permeability is the interstitials' steady flux times a film's thickness, with 1 bar of each named gas on one side and no guest on the other. It assumes a dilute solution, surfaces in equilibrium with the gases, and that no compound of the guest forms, so under a reactive gas it's only a coefficient, to be scaled down to the guest's real activity. A relaxation volume is the defect's swelling of the crystal at a fixed shape: the rise in the cell's pressure times its volume, over the bulk modulus for an even scaling of the perfect crystal. A free crystal's can differ much where the crystal is anisotropic or its atoms shift under pressure, and a small one even in sign. The strain energy is roughly what the even swelling would release, and hasn't been taken off.", "known_errors": "The main method was set against measurements of hydrogen in compounds: 1 of its activation energies was off by 22% (0.10 eV too high). That had too few cases for a verdict. Any other quantity here is unchecked. In tests, a still finer mesh moved barriers by up to 0.04 eV (3%) in eight cases, harder datasets at 600 eV by up to 0.01 eV (1%) in six, and a self-consistent density by as much in five. The fine mesh's own correction can be 0.2 eV (about 10%), so the path that the coarse one chose may not be quite the lowest. The cell's size wasn't tested. Relaxation volumes come from the coarse mesh, and were up to 12% off for five interstitials, and probably about 20% for copper's vacancy, though one doubtful test gave 50%. A hop that seemed to lie well under the highest had only one single point, which can miss its top.", "host": {"name": "Ta₂N", "structure": "ε-Fe₂N type, a hexagonal metal with half its octahedral holes filled", "space_group": "P-31m (162)", "r²SCAN lattice constants, Å": [5.297, 5.297, 4.936], "r²SCAN bulk modulus, under a uniform stretch with no relaxation, GPa": 302, "supercell": "108 sites, about 12 Å or more from their images", "formation energy, eV per atom": {"r²SCAN": -1.01, "r²SCAN+rVV10": -1.06, "PBEsol": -1.05, "RPBE": -0.78}, "r²SCAN mean Bader charges, e": {"Ta": 0.9, "N": -1.81}}, "traps": "In r²SCAN, the N vacancy binds this guest by 0.67 eV. In r²SCAN, the Ta vacancy binds this guest by 0.73 eV. Such traps lower the effective diffusivity, but not the steady permeation by interstitials.", "values": {"migration barrier within the (0 0 1) plane, eV": {"static": {"r²SCAN": 0.45, "r²SCAN+rVV10": 0.47, "PBEsol": 0.54, "RPBE": 0.44}, "with zero-point energies": {"r²SCAN": 0.54, "r²SCAN+rVV10": 0.55, "PBEsol": 0.62, "RPBE": 0.52}}, "migration barrier in all three dimensions, eV": {"static": {"r²SCAN": 0.84, "r²SCAN+rVV10": 0.86, "PBEsol": 0.94, "RPBE": 0.82}, "with zero-point energies": {"r²SCAN": 0.94, "r²SCAN+rVV10": 0.96, "PBEsol": 1.03, "RPBE": 0.91}}, "agreement": "r²SCAN, r²SCAN+rVV10, PBEsol and RPBE put the lowest static barrier from 0.44 to 0.54 eV, a spread of 22% of r²SCAN's value.", "diffusivity in the fastest direction": {"direction, in r²SCAN at 400 °C": "within the (0 0 1) plane", "log₁₀ D, with D in m²/s": {"100 °C": {"r²SCAN": -13.5, "r²SCAN+rVV10": -13.7, "PBEsol": -14.6, "RPBE": -13.3}, "400 °C": {"r²SCAN": -10.3, "r²SCAN+rVV10": -10.5, "PBEsol": -11.0, "RPBE": -10.2}, "800 °C": {"r²SCAN": -9.0, "r²SCAN+rVV10": -9.1, "PBEsol": -9.4, "RPBE": -8.9}}, "activation energy at 400 °C, eV": {"r²SCAN": 0.5, "r²SCAN+rVV10": 0.52, "PBEsol": 0.59, "RPBE": 0.49}, "log₁₀ D₀ at 400 °C, with D₀ in m²/s": {"r²SCAN": -6.6, "r²SCAN+rVV10": -6.6, "PBEsol": -6.6, "RPBE": -6.6}}, "diffusivity in the slowest direction": {"direction, in r²SCAN at 400 °C": "along [0 0 1]", "log₁₀ D, with D in m²/s": {"100 °C": {"r²SCAN": -18.5, "r²SCAN+rVV10": -18.8, "PBEsol": -19.7, "RPBE": -18.1}, "400 °C": {"r²SCAN": -12.9, "r²SCAN+rVV10": -13.1, "PBEsol": -13.6, "RPBE": -12.7}, "800 °C": {"r²SCAN": -10.5, "r²SCAN+rVV10": -10.6, "PBEsol": -10.9, "RPBE": -10.3}}, "activation energy at 400 °C, eV": {"r²SCAN": 0.91, "r²SCAN+rVV10": 0.93, "PBEsol": 1.0, "RPBE": 0.88}, "log₁₀ D₀ at 400 °C, with D₀ in m²/s": {"r²SCAN": -6.2, "r²SCAN+rVV10": -6.2, "PBEsol": -6.2, "RPBE": -6.2}}, "r²SCAN's diffusivity of deuterium over that of H": {"100 °C": 1.64, "400 °C": 1.01, "800 °C": 0.83}, "log₁₀ of the permeability in the fastest direction, in atoms m⁻¹ s⁻¹": {"under H₂": {"100 °C": {"r²SCAN": 8.1, "r²SCAN+rVV10": 8.5, "PBEsol": 10.0, "RPBE": 6.3}, "400 °C": {"r²SCAN": 12.8, "r²SCAN+rVV10": 13.1, "PBEsol": 13.9, "RPBE": 11.9}, "800 °C": {"r²SCAN": 15.0, "r²SCAN+rVV10": 15.2, "PBEsol": 15.7, "RPBE": 14.4}}}}, "the lowest form, in r²SCAN": {"form": "The guest lies 2.16 Å from the nearest site, which is one of Ta.", "guest's nearest atoms' distances, Å": {"Ta": [2.17, 2.17, 2.17, 2.17, 2.17, 2.17], "N": [2.49, 2.49]}, "guest's Bader charge, e": -0.66, "guest's Bader volume, Å³": 4.6, "quanta of the guest's vibrations, meV": [60, 61, 147], "relaxation volume, Å³": 1.0, "strain energy of the fixed cell, eV": 0.0, "atoms around the guest (x y z from it, Å)": "Ta 0.88 -1.53 1.26; Ta 0.88 1.53 1.26; Ta 1.77 0.00 -1.26; Ta -1.77 0.00 1.26; Ta -0.88 -1.53 -1.26; Ta -0.88 1.53 -1.26; N 0.00 0.00 -2.49; N 0.00 0.00 2.49; N -2.65 -1.53 0.00; N -2.65 1.53 0.00; N 2.65 1.53 0.00; N 2.65 -1.53 0.00; N 0.00 3.06 0.00; N 0.00 -3.06 0.00"}, "the highest saddle for travel within the (0 0 1) plane, in r²SCAN": {"on a hop in which": "the guest moves 1.78 Å", "form": "The guest lies 1.67 Å from the nearest site, which is one of Ta.", "guest's nearest atoms' distances, Å": {"Ta": [1.81, 1.82, 1.87], "N": [2.27]}, "guest's Bader charge, e": -0.62, "guest's Bader volume, Å³": 4.2, "quanta of the guest's vibrations across the path, meV": [203, 239], "relaxation volume, Å³": 2.4, "strain energy of the fixed cell, eV": 0.0, "atoms around the guest (x y z from it, Å)": "Ta -0.32 -1.53 -0.90; Ta 0.66 0.13 1.69; Ta -0.24 1.65 -0.84; N 1.53 1.63 0.39; N -1.14 0.10 -2.09; Ta 2.42 0.10 -0.83; N 1.52 -1.43 -2.08; Ta -2.01 -1.43 1.61; Ta -2.90 0.10 -0.82; Ta -2.04 1.63 1.63; N -1.14 0.10 2.88; N -1.14 -2.97 0.40; Ta 0.63 0.11 -3.33; Ta 0.64 -2.94 1.60"}, "the highest saddle for travel in all three dimensions, in r²SCAN": {"on a hop in which": "the guest moves 2.71 Å", "form": "The guest lies 1.74 Å from the nearest site, which is one of Ta.", "guest's nearest atoms' distances, Å": {"Ta": [1.8, 1.8, 1.93, 2.28], "N": [2.11, 2.11, 2.23]}, "guest's Bader charge, e": -0.61, "guest's Bader volume, Å³": 3.9, "quanta of the guest's vibrations across the path, meV": [205, 251], "relaxation volume, Å³": 2.5, "strain energy of the fixed cell, eV": 0.0, "atoms around the guest (x y z from it, Å)": "Ta 0.82 -1.58 -0.26; Ta 0.82 1.58 -0.26; Ta -1.91 0.00 -0.23; N -1.00 -1.56 1.03; N -1.00 1.56 1.03; N 1.67 0.00 -1.48; Ta -0.11 0.00 2.28; Ta -0.08 0.00 -2.72; Ta 3.43 0.00 -0.25"}, "path": {"about": "These hops can be repeated without end, with any steps between forms that differ by under 0.35 Å, which are taken to have no barrier and aren't listed. Energies here are r²SCAN's with the quicker settings, which can be 0.1 eV or more off, over form A, which is the lowest. A form with no energy wasn't fully relaxed in DFT, and its shape may be a learned potential's. A is in none of these hops, so the barrier includes their forms' height over it, and reaching them from A may cost more.", "forms": {"A": {"energy, eV": 0.0, "form": "The guest lies 2.16 Å from the nearest site, which is one of Ta.", "guest's nearest atoms' distances, Å": {"Ta": [2.17, 2.17, 2.17, 2.17, 2.17, 2.17], "N": [2.49, 2.49]}}, "B": {"energy, eV": 0.04, "form": "The guest lies 2.14 Å from the nearest site, which is one of Ta.", "guest's nearest atoms' distances, Å": {"Ta": [2.16, 2.16, 2.16, 2.16, 2.16, 2.16], "N": [2.49, 2.49]}}, "C": {"energy, eV": null, "form": "The guest lies 1.69 Å from the nearest site, which is one of Ta.", "guest's nearest atoms' distances, Å": {"Ta": [1.83, 1.89, 1.99, 1.99], "N": [2.09]}}}, "hops": [{"from": "B", "to": "C", "in which": "the guest moves 1.78 Å", "top, eV": 0.45}, {"from": "C", "to": "B", "in which": "the guest moves 1.78 Å", "top, eV": 0.45}]}, "run_times": ["a perfect crystal, relaxed in r²SCAN in VASP, 3 runs (1 to 9 atoms): 60 to 1,404 s each on 32 vCPUs (AMD EPYC, Intel Xeon).", "a perfect crystal, relaxed in PBEsol in VASP, 2 runs (1 to 9 atoms): 65 to 1,198 s each on 32 vCPUs (Intel Xeon).", "a perfect crystal, relaxed in RPBE in VASP, 2 runs (1 to 9 atoms): 53 to 1,016 s each on 32 vCPUs (AMD EPYC, Intel Xeon).", "a perfect crystal, relaxed in r²SCAN+rVV10 in VASP, 2 runs (1 to 9 atoms): 73 to 1,318 s each on 32 vCPUs (AMD EPYC).", "a reference gas, relaxed in r²SCAN in VASP, with its vibrations, 2 runs (2 atoms): 197 to 351 s each on 16 vCPUs (AMD EPYC).", "a reference gas, relaxed in PBEsol in VASP, with its vibrations, 2 runs (2 atoms): 131 to 195 s each on 16 vCPUs (AMD EPYC).", "a reference gas, relaxed in RPBE in VASP, with its vibrations, 2 runs (2 atoms): 90 to 185 s each on 16 vCPUs (AMD EPYC).", "a reference gas, relaxed in r²SCAN+rVV10 in VASP, with its vibrations, 2 runs (2 atoms): 550 to 1,448 s each on 16 vCPUs (AMD EPYC).", "single points in r²SCAN and r²SCAN+rVV10 in VASP, with Bader charges by critic2, and r²SCAN's levels on the fine mesh, 5 runs (108 to 109 atoms): 2,813 to 6,377 s each on 32 vCPUs (AMD EPYC, Intel Xeon).", "a PBEsol single point in VASP, on the coarse mesh, 5 runs (108 to 109 atoms): 640 to 1,387 s each on 16 vCPUs (AMD EPYC).", "a RPBE single point in VASP, on the coarse mesh, 5 runs (108 to 109 atoms): 792 to 1,140 s each on 16 vCPUs (AMD EPYC, Intel Xeon).", "a search for forms and paths with the learned potential PET-OMat-S 1.0, which only proposes structures (109 atoms): 534 s on 8 vCPUs (Intel Xeon).", "a search for forms and paths with the learned potential PET-MAD-S 1.6, which only proposes structures (109 atoms): 1,271 s on 8 vCPUs (AMD EPYC).", "the choice of the next runs, with any further paths from the learned potential PET-OMat-S 1.0, 3 runs: 2 s each on 4 vCPUs (AMD EPYC, Intel Xeon).", "a r²SCAN single point in VASP, to screen a proposed structure, 8 runs (109 atoms): 475 to 1,042 s each on 16 vCPUs (AMD EPYC, Intel Xeon).", "a r²SCAN relaxation in VASP, with the guest's force constants, 2 runs (109 atoms): 1,701 to 2,025 s each on 32 vCPUs (AMD EPYC).", "a r²SCAN search for a saddle in VASP, with the guest's force constants and a descent to its ends, 2 runs (109 atoms): 4,186 to 5,272 s each on 32 vCPUs (AMD EPYC, Intel Xeon).", "PBEsol single points in VASP, with and without spin, 2 runs (109 atoms): 1,336 to 1,598 s each on 16 vCPUs (AMD EPYC, Intel Xeon)."]}